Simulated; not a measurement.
{"formula": "SrV4O9", "space_group": "P4/n", "property": "a calculation that gave no result", "of": {"calculation": "a core-hole calculation", "settings": {"element": "V", "functional": "hse06"}}, "method": {"name": "a core-hole calculation in HSE06, for the crystal as relaxed in r²SCAN+U (U = 1 eV on V)", "program": "dft"}, "notes": ["The remaining notes are on the crystal's structure and ground state.", "r²SCAN+U can choose the wrong magnetic order, or give one to a crystal that really has none.", "A U can give moments to a compound with one d electron that really has none, as it does the metal SrVO₃, and VO₂, whose ions really pair."], "structure": {"origin_choice": 2, "cell": {"a": 8.353, "c": 5.32}, "sites": [["Sr", "2c", 0.25, 0.25, 0.3542], ["V", "8g", 0.0374, 0.6588, 0.1208], ["O", "2a", 0.25, 0.75, 0], ["O", "8g", 0.0069, 0.6736, 0.4181], ["O", "8g", 0.042, 0.1426, 0.031]], "relaxed_in": "r²SCAN+U (U = 1 eV on V)", "starting_structure": "a measured one from the Crystallography Open Database"}, "ground_state": {"method": "r²SCAN+U", "program": "dft", "energy_above_hull_meV_per_atom": 17, "magnetic_order": "antiferromagnetic"}, "notes_on_the_results": {"notes": ["The DFT code gave no binding energy, since with the hole the supercell's moments or occupations changed by more than it allows for a hole."]}, "run_times": {"this_calculation": ["HSE06 single point (28 atoms, 16 k-points, spin-polarised): 3.2 min on 16 vCPUs (AMD EPYC).", "PBEsol+U DFPT permittivity and Born charges with their ground state (28 atoms, 54 k-points, 96-point k-mesh for the field's response in a reduced basis, spin-polarised): 9.0 min on 16 vCPUs (AMD EPYC).", "pydefect, image-charge correction: 1 s on 4 vCPUs (AMD EPYC).", "HSE06 ΔSCF core-level binding energy from a ground state and a core-hole run, with its final state rejected (56 atoms, 2×2×2 k-mesh, spin-polarised): 72 min on 32 vCPUs (AMD EPYC).", "Together these used 42 vCPU-hours."]}}